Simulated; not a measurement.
{"formula": "Nd3Si2S8I", "space_group": "C2/c", "property": "phonon spectrum", "method": {"name": "harmonic phonons by finite displacements in r²SCAN", "program": "Our DFT code for the forces and phonopy 4.13 for the interpolation, with our own scripts for the force constants and sums", "known_error": "In our tests of r²SCAN on insulators without moments, the highest optical frequency at Γ, without any longitudinal shift, was typically 1.3% from the measured one (91 crystals) and the entropy at 298 K 1.2% (62), with nine in ten within about 6 and 4%, but one soft polar mode was 30% too low."}, "notes": ["The force constants are from frozen waves at 6 distinct wavevectors, on a superlattice that is at least 15 Å across.", "The LO–TO splitting is from Born charges and ε∞ found by perturbation theory in our DFT code with r²SCAN.", "The optical frequencies at Γ are without the shift of the longitudinal modes.", "The sums over the modes are given whether or not the crystal survives to each temperature, and leave out anharmonicity and thermal expansion.", "The sums also lack the part of the 4f electrons that are held in the core.", "An instability between the calculated wavevectors could be missed, as could a weak one to a uniform strain.", "The Debye temperature is that of a Debye spectrum with the same mean frequency, and can lie far from the usual one, which rests on the sound waves.", "The dispersion's lines are in the reciprocal axes of the conventional cell, and run from Γ up to the wave that doubles the primitive cell. A point with * is interpolated, which is least sure for the lowest branches, and can make a real mode imaginary. At ζ = 0 the longitudinal modes have their shift for that direction.", "Wavevectors q are in the reciprocal axes of the conventional cell.", "Our tests of these vibrations against measurement had no crystal with a partly filled 4f shell in the core.", "The values leave out spin–orbit coupling.", "The remaining notes are on the crystal's structure and ground state.", "Nd is calculated as trivalent, with its 4f electrons held in the core, so their moment and levels are left out. Its PAW file is pslibrary's, regenerated with an added f projector that was set by agreement with VASP.", "The gap in r²SCAN is usually too narrow, but the 4f levels that are left out, above all Pr's and Tb's, can really lie inside a wide gap, and make the real one narrower still.", "The ground state's values with spin–orbit coupling are our DFT code's without it, plus the changes that VASP finds in r²SCAN, since our DFT code can't add it with our PAW files that hold 4f electrons in the core."], "structure": {"cell": {"a": 15.977, "b": 7.849, "c": 10.867, "beta": 97.9}, "sites": [["Nd", "4e", 0, 0.098, 0.25], ["Nd", "8f", 0.1986, 0.6227, 0.1818], ["Si", "8f", 0.1598, 0.0368, 0.0293], ["S", "8f", 0.0685, 0.1542, 0.5432], ["S", "8f", 0.1452, 0.2448, 0.1471], ["S", "8f", 0.1494, 0.099, 0.8387], ["S", "8f", 0.2184, 0.431, 0.4148], ["I", "4e", 0, 0.5134, 0.25]], "relaxed_in": "r²SCAN", "starting_structure": "a measured one from the Crystallography Open Database"}, "values": {"has_imaginary_modes": false, "highest_frequency_cm-1": 579, "optical_frequencies_at_gamma_cm-1": [41, 44, 55, 57, 60, 66, 72, 78, 81, 81, 82, 85, 91, 92, 100, 101, 102, 103, 107, 112, 118, 120, 126, 131, 131, 133, 135, 138, 139, 144, 149, 151, 155, 157, 158, 168, 169, 172, 176, 184, 184, 197, 202, 204, 206, 211, 212, 213, 234, 239, 241, 242, 246, 255, 257, 267, 271, 277, 279, 285, 285, 285, 289, 300, 302, 407, 410, 410, 415, 519, 520, 529, 534, 534, 535, 541, 544, 549, 550, 552, 572], "highest_longitudinal_frequency_at_gamma_cm-1": 579, "frequencies_at_zone_boundary_cm-1": {"q = (1, 0, 0)": [30, 36, 39, 42, 45, 58, 66, 66, 68, 76, 77, 78, 80, 81, 86, 87, 94, 100, 100, 103, 104, 106, 111, 114, 118, 126, 131, 132, 132, 134, 140, 144, 147, 148, 149, 152, 156, 166, 169, 174, 181, 183, 186, 187, 192, 195, 201, 202, 202, 212, 216, 233, 233, 236, 249, 250, 265, 266, 267, 269, 277, 283, 286, 286, 287, 293, 301, 302, 406, 411, 411, 414, 519, 520, 528, 532, 536, 544, 546, 548, 551, 552, 554, 563], "q = (0, 0, 1/2)": [32, 32, 39, 39, 41, 41, 62, 62, 75, 75, 80, 80, 85, 85, 88, 88, 94, 94, 98, 98, 101, 101, 109, 109, 128, 128, 130, 130, 136, 136, 139, 139, 147, 147, 152, 152, 158, 158, 168, 168, 174, 174, 194, 194, 195, 195, 209, 209, 211, 211, 226, 226, 239, 239, 249, 249, 255, 255, 269, 269, 278, 278, 289, 289, 296, 296, 298, 298, 408, 408, 413, 413, 520, 520, 531, 531, 539, 539, 541, 541, 550, 550, 576, 576], "q = (1, 0, 1/2)": [36, 36, 49, 49, 59, 59, 60, 60, 70, 70, 77, 77, 82, 82, 88, 88, 97, 97, 98, 98, 101, 101, 111, 111, 125, 125, 131, 131, 137, 137, 141, 141, 144, 144, 149, 149, 164, 164, 169, 169, 180, 180, 184, 184, 194, 194, 204, 204, 207, 207, 224, 224, 234, 234, 253, 253, 265, 265, 268, 268, 277, 277, 289, 289, 296, 296, 299, 299, 408, 408, 413, 413, 520, 520, 531, 531, 538, 538, 543, 543, 556, 556, 560, 560], "q = (1/2, 1/2, 0)": [36, 40, 46, 47, 54, 64, 67, 67, 71, 72, 73, 76, 78, 79, 80, 80, 88, 93, 99, 104, 105, 107, 111, 114, 121, 127, 132, 135, 137, 138, 140, 144, 147, 148, 150, 154, 161, 163, 168, 169, 175, 180, 185, 192, 195, 200, 204, 205, 205, 213, 224, 224, 229, 232, 245, 252, 260, 262, 263, 276, 277, 279, 285, 289, 292, 293, 297, 298, 408, 409, 412, 413, 523, 523, 530, 533, 533, 535, 545, 547, 554, 554, 559, 563], "q = (1/2, 1/2, 1/2)": [37, 38, 49, 54, 57, 57, 61, 63, 67, 68, 69, 75, 78, 82, 82, 86, 88, 91, 98, 104, 110, 112, 113, 117, 128, 128, 129, 134, 137, 138, 139, 143, 146, 148, 149, 152, 155, 164, 165, 171, 175, 177, 185, 190, 191, 199, 203, 207, 213, 214, 218, 221, 234, 236, 243, 253, 257, 260, 264, 272, 275, 286, 287, 290, 294, 295, 296, 299, 409, 410, 411, 412, 523, 526, 528, 530, 537, 540, 540, 541, 554, 556, 562, 565]}, "dispersion_cm-1": {"(ζ, 0, 0)": {"ζ = 0": [0, 0, 0, 41, 44, 55, 57, 60, 67, 72, 78, 81, 81, 85, 90, 91, 92, 100, 101, 102, 103, 107, 112, 118, 120, 126, 131, 131, 133, 135, 138, 144, 145, 149, 155, 157, 158, 163, 169, 172, 175, 176, 184, 184, 197, 203, 204, 206, 211, 212, 213, 234, 239, 242, 244, 246, 255, 259, 271, 277, 279, 284, 285, 285, 285, 289, 300, 302, 407, 410, 410, 415, 519, 520, 529, 534, 535, 541, 544, 549, 549, 550, 553, 572], "ζ = 1/2*": [19, 27, 38, 42, 44, 51, 62, 63, 66, 71, 75, 77, 84, 85, 87, 91, 93, 100, 100, 103, 104, 106, 113, 118, 119, 128, 128, 132, 133, 135, 139, 143, 147, 149, 152, 153, 156, 167, 170, 172, 176, 180, 183, 185, 198, 201, 202, 203, 207, 211, 215, 233, 236, 237, 248, 252, 256, 261, 273, 273, 278, 282, 285, 286, 287, 290, 301, 302, 407, 410, 411, 415, 520, 520, 529, 533, 535, 543, 545, 549, 550, 551, 552, 568], "ζ = 1": [30, 36, 39, 42, 45, 58, 66, 66, 68, 76, 77, 78, 80, 81, 86, 87, 94, 100, 100, 103, 104, 106, 111, 114, 118, 126, 131, 132, 132, 134, 140, 144, 147, 148, 149, 152, 156, 166, 169, 174, 181, 183, 186, 187, 192, 195, 201, 202, 202, 212, 216, 233, 233, 236, 249, 250, 265, 266, 267, 269, 277, 283, 286, 286, 287, 293, 301, 302, 406, 411, 411, 414, 519, 520, 528, 532, 536, 544, 546, 548, 551, 552, 554, 563]}, "(0, ζ, 0)": {"ζ = 0": [0, 0, 0, 41, 44, 55, 57, 60, 67, 74, 78, 81, 82, 82, 85, 91, 92, 101, 101, 101, 103, 109, 112, 118, 120, 126, 131, 131, 135, 138, 139, 144, 144, 149, 151, 157, 158, 163, 168, 172, 172, 182, 184, 184, 199, 202, 204, 206, 211, 212, 213, 234, 239, 241, 242, 250, 257, 264, 267, 271, 277, 279, 285, 285, 287, 289, 300, 302, 407, 410, 410, 416, 519, 526, 529, 534, 534, 535, 544, 549, 550, 552, 556, 576], "ζ = 1/2*": [36, 39, 46, 51, 54, 63, 64, 68, 70, 71, 73, 76, 77, 80, 82, 83, 85, 92, 96, 104, 108, 108, 109, 117, 122, 127, 132, 132, 136, 137, 141, 144, 146, 148, 150, 157, 160, 162, 168, 170, 176, 178, 187, 188, 198, 199, 202, 204, 207, 213, 223, 225, 228, 234, 246, 247, 259, 264, 266, 271, 279, 281, 285, 290, 292, 294, 295, 299, 408, 409, 412, 414, 523, 523, 530, 532, 533, 536, 545, 548, 551, 557, 558, 564], "ζ = 1": [30, 36, 39, 42, 45, 58, 66, 66, 68, 76, 77, 78, 80, 81, 86, 87, 94, 100, 100, 103, 104, 106, 111, 114, 118, 126, 131, 132, 132, 134, 140, 144, 147, 148, 149, 152, 156, 166, 169, 174, 181, 183, 186, 187, 192, 195, 201, 202, 202, 212, 216, 233, 233, 236, 249, 250, 265, 266, 267, 269, 277, 283, 286, 286, 287, 293, 301, 302, 406, 411, 411, 414, 519, 520, 528, 532, 536, 544, 546, 548, 551, 552, 554, 563]}, "(0, 0, ζ)": {"ζ = 0": [0, 0, 0, 41, 45, 55, 57, 65, 67, 72, 78, 81, 81, 82, 85, 91, 92, 100, 101, 101, 103, 107, 113, 118, 120, 126, 131, 132, 133, 138, 138, 144, 149, 151, 154, 155, 157, 158, 169, 172, 174, 176, 184, 184, 197, 204, 206, 211, 212, 213, 215, 234, 239, 242, 243, 246, 255, 257, 268, 271, 277, 279, 285, 285, 289, 300, 301, 302, 407, 410, 410, 415, 519, 520, 533, 534, 535, 537, 541, 544, 549, 550, 572, 579], "ζ = 1/4*": [15, 21, 33, 41, 48, 49, 51, 66, 67, 75, 79, 81, 82, 83, 87, 90, 94, 100, 100, 101, 102, 106, 110, 112, 122, 128, 128, 132, 137, 137, 138, 145, 146, 146, 151, 155, 157, 163, 164, 171, 172, 177, 188, 188, 198, 203, 204, 210, 211, 214, 219, 231, 239, 241, 246, 248, 255, 256, 268, 273, 275, 280, 284, 289, 291, 299, 300, 301, 407, 409, 411, 415, 520, 520, 531, 533, 537, 538, 540, 543, 549, 550, 574, 579], "ζ = 1/2": [32, 32, 39, 39, 41, 41, 62, 62, 75, 75, 80, 80, 85, 85, 88, 88, 94, 94, 98, 98, 101, 101, 109, 109, 128, 128, 130, 130, 136, 136, 139, 139, 147, 147, 152, 152, 158, 158, 168, 168, 174, 174, 194, 194, 195, 195, 209, 209, 211, 211, 226, 226, 239, 239, 249, 249, 255, 255, 269, 269, 278, 278, 289, 289, 296, 296, 298, 298, 408, 408, 413, 413, 520, 520, 531, 531, 539, 539, 541, 541, 550, 550, 576, 576]}}, "density_of_states": {"bin_width_cm-1": 40, "percent_of_modes": [3, 12, 14, 15, 11, 10, 9, 8, 0, 0, 5, 0, 0, 12, 2]}, "mean_frequency_cm-1": 227, "mean_frequency_by_element_cm-1": {"Nd": 99, "Si": 404, "S": 250, "I": 72}, "debye_temperature_of_the_mean_frequency_K": 435, "widest_gap_cm-1": 104, "branch_groups": [{"branches": 68, "range_cm-1": [0, 302], "kinetic_energy_percent": {"S": 58, "Nd": 26}}, {"branches": 4, "range_cm-1": [406, 416], "kinetic_energy_percent": {"S": 99}}, {"branches": 12, "range_cm-1": [519, 579], "kinetic_energy_percent": {"Si": 62, "S": 38}}], "zero_point_energy_meV_per_atom": 42.2, "vibrational_free_energy_meV_per_atom": {"50 K": 42, "100 K": 38, "200 K": 20, "298 K": -6, "600 K": -130, "1000 K": -351}, "vibrational_entropy_J_per_K_mol_atoms": {"50 K": 3.8, "100 K": 10.7, "200 K": 22.1, "298 K": 30.5, "600 K": 46.7, "1000 K": 59.2}, "isochoric_heat_capacity_J_per_K_mol_atoms": {"50 K": 6.6, "100 K": 13.3, "200 K": 19.5, "298 K": 22.0, "600 K": 24.1, "1000 K": 24.6}, "isochoric_specific_heat_at_298_K_J_per_g_K": 0.352, "mean_on_site_force_constant_N_per_m": {"Nd": 104, "Si": 324, "S": 148, "I": 47}, "rms_displacement_along_one_axis_at_298_K_Å": {"Nd": 0.098, "Si": 0.089, "S": 0.1, "I": 0.14}, "rms_displacement_along_one_axis_at_0_K_Å": {"Nd": 0.038, "Si": 0.047, "S": 0.053, "I": 0.047}, "rms_displacement_by_axis_at_298_K_Å": {"Nd": {"a": 0.097, "b": 0.095, "c": 0.1}, "Si": {"a": 0.092, "b": 0.091, "c": 0.083}, "S": {"a": 0.1, "b": 0.1, "c": 0.101}, "I": {"a": 0.109, "b": 0.101, "c": 0.187}}}, "ground_state": {"method": "r²SCAN", "program": "our DFT code", "energy_above_hull_meV_per_atom": 0, "magnetic_order_without_4f_moments": "none"}, "notes_on_the_results": {"notes": ["The zone's boundary is listed only where a wave doubles the cell. The softest mode there has 53% of its kinetic energy on Nd and 38% on S, and moves the atoms mostly along c."]}, "run_times": {"this_property": ["Our DFT code, r²SCAN single point, 194 runs: from 9 s (28 atoms, 32 k-points) to 3.0 min (56 atoms, 16 k-points) on 16 vCPUs, summing to 2.4 h.", "Our DFT code, r²SCAN DFPT permittivity and Born charges with their ground state (28 atoms, 30 k-points, 240-point k-mesh for the field's response in a reduced basis): 19 min on 16 vCPUs (Intel Xeon).", "phonopy, phonon spectrum and thermal properties from given force constants (28 atoms): 26 s on 4 vCPUs (Intel Xeon).", "phonopy, phonon density of states from given force constants (28 atoms): 9 s on 4 vCPUs (Intel Xeon).", "phonopy, phonon dispersion from given force constants (28 atoms): 2 s on 4 vCPUs (Intel Xeon).", "Together these used 44 vCPU-hours."]}}